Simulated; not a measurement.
{"material": "amorphous MgAl₂O₄", "defect": "interstitial B", "method": "These results are calculated by density functional theory, in the hybrid HSE06 unless a key names another functional. The film is modelled by 6 periodic cells, with no surface, which were chosen from 8 for a low energy and a wide gap. First the learned potential PET-MAD-S 1.6 quenched them from the melt at about 60 K/ps, with springs to keep hot anions from pairing. r²SCAN then aged each by keeping whichever of over 100 local disturbances lowered it, and r²SCAN+rVV10 relaxed it to zero stress. Plain r²SCAN then relaxed its atoms once more. Each site is a random hollow of a cell. The film only relaxes about the defect, and isn't melted or annealed with it, so an impurity that was there during growth may be bonded otherwise. The search can move the defect by a bond or more, and to another place at each charge. Our plane-wave PAW DFT code relaxed each charge at fixed volume and spin, first in r²SCAN (500 eV) from distorted starts and from the neighbouring charges' structures, and then in HSE06 (450 eV) from the best of those, at the k-point (¼, ¼, ¼), with Γ too for the band edges. Spin–orbit coupling and zero-point motion are left out. Charged cells have Kumagai and Oba's correction, and vertical levels that of Gake et al., both in our own code, with the film's dielectric constants from perturbation theory in r²SCAN, at Γ in one to three of its cells.", "known_error": "In our tests, mostly on vacancies, H and main-group guests in oxides and nitrides, a site's thermodynamic level in HSE06 moved by 0.05 eV in VASP at the same structures (root mean square), by 0.2 in a cell four times as large, and by 0.2 with 60% more starts, which moved a mean of six sites by 0.1. Most hardly moved, and a few by 1 eV or more. Those starts moved HSE06's vertical levels by 0.4 eV, and formation energies in both HSE06 and r²SCAN by 0.2, apart from two sites in Si₃N₄. Where we compared them, HSE06's gaps of such cells lay from about 1.5 eV under measured ones (SiO₂ and AlN) to about 1 over (Nb₂O₅), so whether a level near an edge is in a real film's gap isn't settled.", "check_against_measurements": "In HSE06, eleven vertical levels in amorphous oxides were 0.9 eV from measured absorption, photoemission and detrapping energies (root mean square), which misses our bar of 0.6, though an absorption also has the attraction that these leave out. The error in a change was 1.2 eV, against 2.1 for predicting none. HSE06's thermodynamic levels in two silicate glasses failed against redox potentials in melts: under 80% of pairs were in order, and changes were worse than predicting none. A melt compensates each charge and these cells don't, and the errors follow the defect's charge, by about 1 eV for each unit.", "definitions": "A level is the Fermi level at which two relaxed charges are equal in energy, whatever barrier lies between them. A vertical level keeps the atoms of its first charge, and has no attraction between electron and hole. Each method's edges are its own highest filled and lowest empty levels of the same cell with nothing added. They can be tail states, and they and the film's own traps can lie on the miscoordinated atoms that a fast quench leaves. U is the level at which a charge gains an electron less that at which it loses one. It is given only at sites where every carrier is on or beside the defect, and the spin on the B changes in both steps with no bond between anions made or broken, so its mean needn't be the difference of the mean levels. A carrier counts as spread if under about half of it lies in a sphere of 15 atoms' volume. So small a cell can't hold a shallow, hydrogen-like state. A state with no unpaired electron is spin-restricted. Each method has its own state of each charge, which is the lowest that it found, except that one with a spread carrier has to be 0.7 eV lower to count, and one with a carrier trapped elsewhere 0.5 eV. Charges that weren't tried can be lower, as the film itself can trap further carriers. A bond is any contact within 0.45 Å of the covalent radii's sum that no third atom bridges at over 80°. Formation energies have the Fermi level at the method's own valence edge, and exchange atoms with α-rhombohedral B. They leave out what the glass itself gained, where undoing the defect shows a gain. If the B held all the change, its formal valence would be the charge. An atom's spin or share is that in its Voronoi cell.", "charges_tried": ["+3", "+2", "+1"], "site": "4 of 6", "place_angstrom": [4.92, 2.97, 3.84], "the_host_cells_atoms_by_number_of_bonds_in_r2scan": {"Al": {"4": 17, "5": 12, "6": 1}, "Mg": {"4": 2, "5": 10, "6": 3}, "O": {"3": 31, "4": 28, "5": 1}}, "structure_before_relaxing_made_from_the_r2scan_host": {"lattice_angstrom": [[10.444, 0.222, -0.094], [0.224, 10.214, -0.147], [-0.093, -0.145, 10.696]], "positions_angstrom": {"Al1": [1.56, 7.45, 5.1], "Al2": [9.04, 6.85, 1.68], "Al3": [9.81, 1.46, 1.77], "Al4": [3.2, 3.42, 0.84], "Al5": [8.44, 3.86, 2.87], "Al6": [8.09, 1.88, 8.45], "Al7": [9.81, 1.36, 4.62], "Al8": [7.35, 6.23, 4.12], "Al9": [9.14, 6.56, 6.67], "Al10": [1.12, 4.91, 5.64], "Al11": [6.88, 1.6, 2.47], "Al12": [9.56, 4.02, 7.74], "Al13": [4.34, 8.57, 5.95], "Al14": [4.89, 1.39, 5.29], "Al15": [9.99, 6.61, 9.59], "Al16": [1.63, 2.19, 6.66], "Al17": [5.8, 3.65, 0.7], "Al18": [0.41, 9.26, 9.66], "Al19": [5.21, 4.76, 3.37], "Al20": [2.48, 5.48, 3.13], "Al21": [4.63, 5.59, 9.39], "Al22": [2.87, 0.14, 8.32], "Al23": [5.43, 0.89, 10.17], "Al24": [9.54, 8.55, 4.09], "Al25": [2.09, 7.3, 8.08], "Al26": [6.61, 6.91, 7.16], "Al27": [8.11, 9.04, 8.88], "Al28": [4.19, 0.54, 2.51], "Al29": [6.11, 6.61, 1.08], "Al30": [0.45, 1.93, 9.69], "Mg31": [7.06, 9.34, 1.25], "Mg32": [1.3, 8.36, 2.09], "Mg33": [10.09, 9.68, 6.64], "Mg34": [7.19, 3.07, 5.45], "Mg35": [5.02, 8.3, 9.54], "Mg36": [2.17, 4.36, 9.06], "Mg37": [2.09, 2.47, 3.36], "Mg38": [4.05, 5.4, 6.24], "Mg39": [6.93, 9.64, 4.4], "Mg40": [0.44, 4.18, 1.06], "Mg41": [4.25, 7.99, 2.67], "Mg42": [4.82, 2.73, 8.03], "Mg43": [2.34, 0.21, 0.55], "Mg44": [2.3, 10.03, 4.06], "Mg45": [2.82, 6.97, 0.18], "O46": [9.09, 5.72, 8.35], "O47": [3.42, 5.05, -0.1], "O48": [1.19, 6.08, 9.14], "O49": [3.03, 9.58, 2.22], "O50": [10.14, 7.71, 5.7], "O51": [7.15, 3.19, 1.75], "O52": [6.05, 5.21, 0.01], "O53": [2.13, 6.29, 6.5], "O54": [0.07, 0.75, 0.32], "O55": [0.87, 3.11, 7.97], "O56": [8.77, 2.72, 4.21], "O57": [1.8, 3.33, 5.32], "O58": [7.84, 7.93, 4.11], "O59": [1.18, 5.92, 4.21], "O60": [5.8, 6.38, 2.85], "O61": [5.37, 2.8, 6.18], "O62": [1.35, 0.5, 9.12], "O63": [10.02, 5.01, 6.24], "O64": [6.7, 9.49, 9.87], "O65": [6.29, 1.48, 4.11], "O66": [3.06, 1.74, 1.6], "O67": [0.76, 8.47, 8.05], "O68": [2.63, 6.87, 2.15], "O69": [5.97, 6.66, 8.73], "O70": [1.65, 8.66, 0.1], "O71": [5.64, 9.43, 2.85], "O72": [3.16, 1.57, 7.33], "O73": [8.26, 0.61, 2.05], "O74": [6.42, 1.73, 8.91], "O75": [8.63, 5.62, 2.92], "O76": [0.89, 8.78, 4.16], "O77": [5.43, 9.94, 5.75], "O78": [9.87, 8.18, 2.36], "O79": [3.94, -0.04, 9.73], "O80": [4.83, 7.7, 0.66], "O81": [3.22, 8.86, 7.28], "O82": [6.76, 4.44, 4.1], "O83": [4.64, 3.85, 2.01], "O84": [7.59, 6.01, 5.95], "O85": [9.02, 10.15, 4.85], "O86": [0.5, 1.07, 3.29], "O87": [0.56, 0.92, 6.05], "O88": [10.03, 6.04, 0.49], "O89": [8.81, 0.24, 8.41], "O90": [9.7, 3.21, 1.79], "O91": [2.01, 4.08, 2.23], "O92": [7.96, 8.05, 7.43], "O93": [8.31, 2.92, 7.04], "O94": [5.66, 0.99, 1.31], "O95": [7.58, 7.48, 1.01], "O96": [4.03, 4.53, 8.05], "O97": [3.52, 1.23, 4.17], "O98": [3.22, 8.22, 4.66], "O99": [5.18, 7.06, 6.16], "O100": [3.52, 7.06, 9.07], "O101": [1.53, 3.05, 10.5], "O102": [9.43, 8.31, 9.82], "O103": [4.6, 2.6, 10.32], "O104": [3.79, 5.1, 4.29], "O105": [9.31, 2.89, 9.31], "B106": [4.92, 2.97, 3.84]}}, "gap_in_hse06_ev": 5.07, "gap_in_r2scan_ev": 3.99, "levels": [{"charges": "+3/+2", "above_valence_edge_in_hse06_ev": 4.42, "below_conduction_edge_in_hse06_ev": 0.64, "above_valence_edge_in_r2scan_ev": 3.52}, {"charges": "+2/+1", "above_valence_edge_in_hse06_ev": 3.45, "below_conduction_edge_in_hse06_ev": 1.62, "above_valence_edge_in_r2scan_ev": 2.72}, {"charges": "+3/+1", "above_valence_edge_in_hse06_ev": 3.94, "below_conduction_edge_in_hse06_ev": 1.13, "above_valence_edge_in_r2scan_ev": 3.12}], "vertical_levels": [{"from_charge": "+2", "to_charge": "+3", "above_valence_edge_in_hse06_ev": 2.21, "below_conduction_edge_in_hse06_ev": 2.86}, {"from_charge": "+1", "to_charge": "+2", "above_valence_edge_in_hse06_ev": 0.83, "below_conduction_edge_in_hse06_ev": 4.24}], "u_by_charge_in_hse06_ev": {"+2": -0.97}, "states_in_hse06": [{"charge": "+3", "unpaired_electrons": 0, "lowest_of_the_charges_tried_at_fermi_levels": "below 3.94 eV", "formation_energy_in_r2scan_ev": -6.23, "correction_included_in_hse06_ev": 1.77, "bonds_of_the_added_B": "O at 1.34, O at 1.37, O at 1.38 Å", "unpaired_electrons_tried_in_either_method": [0], "starts": {"HSE06": 1, "r²SCAN": 12}, "largest_force_ev_per_angstrom": 0.024, "relaxed_positions_of_atoms_that_moved_over_0.15_angstrom": {"Al5": [8.59, 3.9, 2.82], "Al8": [7.28, 6.58, 4.12], "Al9": [9.17, 6.74, 6.76], "Al12": [9.62, 4.12, 7.94], "Al13": [4.23, 8.43, 5.96], "Al14": [4.25, 1.15, 5.8], "Al15": [10.03, 6.73, 9.67], "Al17": [5.84, 3.46, 0.7], "Al19": [5.3, 4.55, 3.32], "Al23": [5.55, 0.92, 10.03], "Al24": [9.45, 8.72, 4.06], "Al28": [3.99, 0.67, 2.69], "Mg31": [8.08, 9.26, 1.01], "Mg32": [1.16, 8.29, 2.03], "Mg34": [8.23, 4.21, 5.6], "Mg35": [5.12, 8.25, 9.74], "Mg39": [6.93, 9.99, 4.5], "Mg41": [4.03, 7.85, 2.65], "Mg42": [4.91, 2.86, 8.16], "Mg43": [2.52, 0.09, 0.55], "Mg44": [2.14, 10.02, 4.03], "O46": [9.14, 5.85, 8.41], "O51": [6.95, 3.5, 2.36], "O56": [9.08, 3.06, 4.29], "O58": [7.7, 8.23, 4.08], "O60": [5.92, 6.21, 2.97], "O61": [5.22, 2.55, 6.17], "O65": [6.54, 1.78, 4.38], "O67": [0.65, 8.39, 8.13], "O68": [2.46, 6.82, 2.11], "O71": [5.88, 10.41, 2.6], "O72": [3.13, 1.41, 7.19], "O73": [8.36, 0.75, 2.23], "O74": [6.4, 1.67, 8.65], "O75": [8.57, 5.67, 3.14], "O76": [0.81, 8.71, 4.01], "O77": [5.27, 9.82, 5.68], "O78": [9.63, 8.33, 2.26], "O80": [4.79, 7.57, 0.81], "O82": [6.28, 4.12, 4.81], "O90": [9.65, 3.27, 1.62], "O93": [8.31, 3.16, 7.15], "O94": [6.42, 1.77, 0.74], "O97": [3.33, 1.24, 4.3], "O102": [9.35, 8.45, 9.95], "O103": [4.49, 2.59, 10.15], "B106": [6.07, 2.8, 5.12]}}, {"charge": "+2", "unpaired_electrons": 1, "carriers": "on or beside the defect", "formation_energy_in_r2scan_ev": -2.71, "correction_included_in_hse06_ev": 0.71, "bonds_of_the_added_B": "O at 1.40, O at 1.42, O at 1.45 Å", "atoms_with_most_spin": [{"atom": "B106", "spin": 0.36}, {"atom": "Al19", "spin": 0.15, "from_the_added_atom_angstrom": 2.3, "bonds": "O at 1.75, O at 1.81, O at 1.83, O at 1.89, O at 2.22 Å"}], "unpaired_electrons_tried_in_either_method": [1], "starts": {"HSE06": 1, "r²SCAN": 21}, "largest_force_ev_per_angstrom": 0.03, "relaxed_positions_of_atoms_that_moved_over_0.15_angstrom": {"Al8": [7.22, 6.51, 4.14], "Al9": [9.17, 6.72, 6.76], "Al12": [9.63, 4.13, 7.95], "Al13": [4.23, 8.45, 5.94], "Al14": [4.24, 1.19, 5.77], "Al15": [10.03, 6.74, 9.67], "Al17": [5.83, 3.46, 0.69], "Al19": [5.25, 4.44, 3.36], "Al23": [5.53, 0.93, 10.04], "Al24": [9.43, 8.68, 4.07], "Al28": [4.01, 0.7, 2.73], "Al29": [6.07, 6.43, 1.14], "Mg31": [8.0, 9.26, 1.05], "Mg32": [1.1, 8.24, 2.01], "Mg34": [8.19, 4.15, 5.62], "Mg35": [5.13, 8.25, 9.74], "Mg39": [6.94, 10.0, 4.53], "Mg41": [4.03, 7.84, 2.65], "Mg42": [4.96, 2.87, 8.1], "Mg43": [2.53, 0.09, 0.58], "Mg44": [2.12, 9.98, 3.99], "O46": [9.14, 5.85, 8.43], "O51": [6.96, 3.49, 2.31], "O56": [9.15, 3.09, 4.3], "O58": [7.67, 8.18, 4.12], "O60": [5.88, 6.17, 2.97], "O61": [5.22, 2.58, 6.1], "O65": [6.75, 1.8, 4.42], "O67": [0.65, 8.4, 8.13], "O68": [2.44, 6.81, 2.1], "O71": [5.89, 10.39, 2.69], "O72": [3.13, 1.42, 7.19], "O73": [8.34, 0.75, 2.2], "O74": [6.43, 1.68, 8.68], "O75": [8.55, 5.67, 3.13], "O76": [0.8, 8.66, 3.97], "O77": [5.26, 9.86, 5.69], "O78": [9.57, 8.32, 2.26], "O80": [4.78, 7.54, 0.8], "O82": [6.37, 4.21, 4.8], "O83": [4.56, 3.89, 1.85], "O90": [9.64, 3.27, 1.63], "O93": [8.35, 3.14, 7.18], "O94": [6.31, 1.73, 0.81], "O97": [3.25, 1.18, 4.32], "O102": [9.36, 8.44, 9.95], "O103": [4.48, 2.6, 10.11], "B106": [5.94, 2.83, 4.9]}}, {"charge": "+1", "unpaired_electrons": 0, "carriers": "on or beside the defect", "lowest_of_the_charges_tried_at_fermi_levels": "above 3.94 eV", "formation_energy_in_r2scan_ev": 0.0, "correction_included_in_hse06_ev": 0.19, "bonds_of_the_added_B": "O at 1.45, O at 1.51, O at 1.53, Al at 2.18 Å", "unpaired_electrons_tried_in_either_method": [0, 2], "starts": {"HSE06": 2, "r²SCAN": 31}, "largest_force_ev_per_angstrom": 0.044, "relaxed_positions_of_atoms_that_moved_over_0.15_angstrom": {"Al1": [1.49, 7.34, 5.27], "Al3": [9.91, 1.37, 1.53], "Al5": [8.68, 3.78, 2.61], "Al6": [8.17, 1.99, 8.61], "Al7": [9.74, 1.32, 4.45], "Al9": [9.01, 6.54, 6.57], "Al10": [0.86, 4.47, 5.62], "Al11": [7.02, 1.63, 2.33], "Al13": [4.28, 8.38, 6.03], "Al14": [4.73, 1.06, 5.92], "Al16": [1.52, 1.99, 6.51], "Al17": [5.98, 3.51, 0.5], "Al18": [0.38, 9.05, 9.91], "Al19": [5.06, 4.56, 3.33], "Al22": [3.22, 0.32, 8.16], "Al25": [2.15, 7.52, 8.19], "Al27": [7.99, 9.04, 8.76], "Al28": [4.42, 0.74, 2.59], "Al30": [0.76, 1.88, 9.56], "Mg32": [1.35, 8.41, 2.37], "Mg33": [10.07, 9.81, 6.71], "Mg34": [7.64, 3.44, 5.53], "Mg36": [2.21, 4.56, 8.89], "Mg37": [1.78, 2.47, 3.06], "Mg38": [3.83, 5.47, 6.22], "Mg40": [0.57, 4.25, 0.82], "Mg42": [5.24, 2.99, 8.39], "Mg43": [2.55, 0.1, 0.77], "Mg44": [2.45, 9.94, 4.39], "O46": [9.18, 5.74, 8.23], "O48": [1.14, 6.29, 9.29], "O49": [3.21, 9.76, 2.55], "O51": [7.35, 3.24, 1.61], "O53": [2.13, 6.48, 6.71], "O54": [0.33, 0.72, 0.04], "O55": [1.08, 3.69, 7.34], "O56": [8.85, 2.79, 4.06], "O57": [1.51, 3.01, 4.94], "O59": [1.16, 5.77, 4.43], "O60": [5.88, 6.14, 2.96], "O61": [6.38, 1.72, 5.52], "O62": [1.76, 1.3, 8.26], "O63": [9.64, 4.9, 5.96], "O64": [6.58, 9.53, 9.73], "O65": [4.55, 1.74, 4.11], "O67": [0.91, 8.84, 8.27], "O68": [2.65, 6.92, 2.3], "O70": [1.65, 8.68, 0.4], "O71": [5.81, 9.52, 2.8], "O72": [4.68, 1.27, 7.75], "O73": [8.34, 0.61, 1.69], "O74": [6.73, 2.16, 9.61], "O75": [8.53, 5.51, 2.97], "O76": [0.9, 8.79, 4.35], "O77": [5.43, 9.58, 5.63], "O78": [9.96, 8.01, 2.48], "O79": [3.76, -0.03, 9.9], "O81": [3.4, 8.86, 7.46], "O82": [6.19, 3.67, 4.26], "O83": [4.76, 3.85, 1.81], "O84": [7.41, 5.88, 5.84], "O85": [8.94, 10.15, 4.64], "O86": [0.42, 0.88, 3.12], "O87": [0.08, 1.06, 6.12], "O88": [9.86, 5.97, 0.46], "O89": [8.56, 0.29, 8.29], "O90": [9.98, 3.13, 1.61], "O91": [2.02, 4.19, 2.11], "O92": [7.89, 7.93, 7.36], "O93": [8.01, 3.22, 7.36], "O96": [4.21, 4.58, 7.97], "O97": [2.89, 0.9, 6.01], "O98": [3.17, 8.06, 4.75], "O99": [5.11, 6.88, 6.18], "O101": [1.65, 3.14, 10.31], "O105": [9.7, 2.86, 9.03], "B106": [6.01, 2.15, 4.19]}}]}